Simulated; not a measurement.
{"formula": "AgHg2AlS4", "space_group": "I-42m", "property": "point defect", "of": {"defect": "Ag on Hg's site"}, "method": {"name": "r²SCAN supercell at one k-point, searched from several starting structures in PBEsol, corrected for its size, and set against HSE06's band edges", "program": "VASP 6.6.1, with our DFT code for the band edges and the permittivity, and pydefect 0.10.1 for the correction", "known_error": "This sort of defect wasn't checked systematically, but donors' levels deeper than 0.1 eV were 0.4 eV from measured ones on average, and anion vacancies' 0.6 eV; formation energies were 0.5 eV off for Schottky and Frenkel pairs, nearly all in halides, and a like calculation of neutral oxygen vacancies was 0.8 eV off."}, "notes": ["Charges from +3 to −3 were calculated, in a supercell of 48 atoms whose images lie 10.8 Å apart. There, at one mean-value k-point, away from Γ, VASP relaxed 21 defect structures with PBEsol, and then, with r²SCAN, the best at each charge that the defect held. A relaxation stops, often at its first step in the second functional, once it is predicted to gain under 4 meV more in the first or 8 meV in the second, and that gain is counted. One that runs out of steps may have up to 50 meV left. The size correction (after Kumagai and Oba) uses a static permittivity of 12.3 to 17.8 by axis.", "Where Ag has a partly filled d or f shell, its levels are less sure, since r²SCAN misplaces such a shell.", "The remaining notes are on the crystal's structure and ground state.", "r²SCAN puts Cu's and Ag's filled d levels too high, so such a compound's gap is typically 0.6 to 1.1 eV too narrow, and can close."], "caution": "Some of these results are doubtful; see the notes after them.", "structure": {"cell": {"a": 5.837, "c": 11.056}, "sites": [["Ag", "2a", 0, 0, 0], ["Hg", "4d", 0, 0.5, 0.25], ["Al", "2b", 0, 0, 0.5], ["S", "8i", 0.2283, 0.2283, 0.3865]], "relaxed_in": "r²SCAN", "starting_structure": "a calculated one, made by putting other elements into a structure from the Materials Project or the Crystallography Open Database and relaxing it with the learned potential PET-OMat"}, "values": {"host_band_gap_eV": 1.57, "stable_charges": null, "transition_levels": [{"charges": "+2/+1", "above_valence_band_eV": null, "below_conduction_band_eV": null}, {"charges": "+1/-1", "above_valence_band_eV": null, "below_conduction_band_eV": null}], "formation_energy_with_fermi_level_at_valence_band_top_eV": {"+3": 0.94, "+2": null, "+1": null, "0": 0.94, "-1": 1.17}, "formation_energy_with_fermi_level_in_mid_gap_eV": 0.39, "growth_for_these_energies": {"favours_the_defect": "most", "chemical_potentials_from_elements_at_0_K_eV": {"Ag": -0.18, "Hg": -0.45}, "in_equilibrium_with": ["the phases into which the crystal would decompose, in its place", "solid HgS from the Materials Project", "solid AgS₂ (structure by analogy)", "solid Ag₂HgS₂ from Alexandria"]}, "opposite_growth": {"chemical_potentials_from_elements_at_0_K_eV": {"Ag": -0.19, "Hg": 0.0}, "in_equilibrium_with": ["the phases into which the crystal would decompose, in its place", "elemental Hg", "solid AgAlS₂ from the Materials Project", "solid HgAl₂S₄ from the Materials Project"], "adds_to_formation_energy_eV": 0.46}, "unpaired_electrons": {"+2": 1, "+1": 0, "-1": 0}}, "ground_state": {"method": "r²SCAN", "program": "our DFT code", "energy_above_hull_meV_per_atom": 22, "magnetic_order": "none"}, "notes_on_the_results": {"notes": ["Aligned by the mean electrostatic potential, HSE06's valence-band top lies 0.49 eV below r²SCAN's, and its conduction-band bottom 0.21 eV above r²SCAN's, whose gap is 0.86 eV with the supercell's settings. These values leave out spin–orbit coupling, which narrows the ground state's gap by 0.03 eV. Unless it is said below, a deep level stays put while those edges move, so its depth changes by that edge's shift.", "At a charge of −1, it has 4 S at 2.52 Å, where Hg had 4 S at 2.56 Å. At a charge of +2, with one unpaired electron and 58% of the atoms' spin on four S and three Ag, it has 4 S at 2.47 to 2.59 Å, where Hg had 4 S at 2.56 Å, and 2 S atoms have moved 0.8 to 0.9 Å off their sites, and two S have formed a bond of 2.11 Å.", "These energies put the crystal 22 meV per atom above its competing phases of other formulas, which is within the functional's error, so it is taken as level with them, which narrows the chemical potentials' range or fixes them.", "At a charge of +2 the defect can capture an electron from the conduction-band bottom, which frees 1.04 eV. Its luminescence isn't settled, since its level (+2/+1) turns on whether one of its orbitals moves with a band edge, which is in doubt, so these numbers are only for information. The atoms then move, by 2.5 amu^½ Å in mass-weighted distance, and give 0.19 eV to phonons, so the emission peaks at 0.85 eV. Of that relaxation, 0.12 eV is the correction for the cell's size, mostly for the ions' polarisation beyond it. The motion and its forces are only those within the cell. They relax too little within the cell for the phonons' energy to be told from noise, but by a classical estimate the band is 0.23 eV wide at half its height at 300 K. As it came, that energy is 33 meV, for a Huang–Rhys factor of 5.8, which is only for information. The two states' parabolas cross 0.95 eV up, which is the classical barrier to capture without light. Any error in HSE06's gap passes into these energies. This capture is at the level (+2/+1), 0.52 eV above the valence-band top and 1.04 eV below the conduction-band bottom. That isn't among the levels above, since the state at a charge of +1 misses being stable by 0.21 eV where it comes nearest. In that state, it has 4 S at 2.50 to 2.55 Å, where Hg had 4 S at 2.56 Å, and 2 S atoms have moved 0.7 to 0.8 Å off their sites, and two S have formed a bond of 2.15 Å.", "The closed shell at a charge of +1 came out unstable beside a stable open one, from whose structure it wasn't started. So a lower form or spin of it may have been missed, and its energy and levels aren't settled.", "These numbers aren't settled, and are only for information. The charges that came out stable are +2 and −1. With the Fermi level at the valence-band top, the formation energy came out at 0.23 eV at a charge of +2 and 0.75 eV at +1. Counted from the valence-band top, the runs put the level (+2/−1) at 0.32 eV.", "With the Fermi level less than 0.40 eV below the conduction-band bottom its energy is below zero, so it would form until it had pushed the Fermi level back.", "The energy at a charge of +2 and the levels beside it aren't settled, since they turn on whether one of its orbitals shifts with a band edge from r²SCAN to HSE06. At a charge of +3, where it isn't stable, the last carriers may be the band's own, which only so small a cell holds near the defect. Only the nearest neighbours are listed, so longer bonds may be left out."]}, "run_times": {"this_property": ["Our DFT code, HSE06 single point with band energies (8 atoms, 75 k-points, bands at 2 k-points): 39 s on 16 vCPUs (AMD EPYC).", "Our DFT code, r²SCAN single point with band energies (8 atoms, 5×5×5 k-mesh, bands at 4 k-points): 10 s on 4 vCPUs (AMD EPYC).", "Our DFT code, r²SCAN DFPT Γ-point phonons, permittivity and Born charges with their ground state (8 atoms, 147 k-points, 8×8×8 k-mesh for the density and further k-points of its own for the field's response): 38 s on 16 vCPUs (AMD EPYC).", "Our DFT code, r²SCAN DFPT Γ-point phonons with their ground state (8 atoms, 432 k-points): 45 s on 16 vCPUs (AMD EPYC).", "pydefect, finite-size charge corrections, 29 runs: 2 to 5 s each on 4 vCPUs, summing to 72 s.", "Its runs, timed or not, include those on the perfect crystal, and any on an element, but not those behind its hull of competing phases."]}}